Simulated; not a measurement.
{"formula": "ZrRhIrGa", "space_group": "I-4m2", "property": "orbital make-up of the electronic states", "method": {"name": "r²SCAN, with Löwdin's projections of the states", "program": "our DFT code", "known_error": "In our tests on 61 crystals, our DFT code and VASP agreed within 0.05 eV on a centre and 1 point on a share nine times in ten, but another choice of orbitals often changes a share by 10 to 60% of itself, and typically moves a centre by 0.1 eV, or by 0.3 for an early metal's d and 0.7 for a metal's p."}, "notes": ["Our DFT code projects the states on free atoms' orbitals, made orthogonal by Löwdin's method, and our own script averages over energy, so counts and shares are approximate.", "A shell's centre is the mean energy of the middle 80% of its filled states, over all its element's atoms, and its marks are the means around their 10% and 90% points. Its count includes its share of the bonds, so a formally empty shell has one too.", "Energies are from the Fermi level, and states are counted down to −12 eV, or −17 for Zr 4d, Ga 4s and Ga 4p. A shell may have gaps between its marks, so its centre is a mean and needn't be a level. Weight in a distant band can pull a mark far out, and the centre too.", "Densities of states are of both spins, and are converged to about 5%, except beside narrow peaks and in dips. Those at the Fermi level are averaged over about 0.1 eV, so beside a steep edge they take in its tail.", "The rest of the states lies in shells that aren't named, such as most elements' outer s, or in no orbital, as between the atoms. Most metals' empty p shells aren't projected on, so their neighbours' counts and shares take in part of that weight.", "These states are calculated without spin–orbit coupling, which would split Ir 5d."], "values": {"filled_shells": {"Zr 4d": {"electrons_per_atom": 2.9, "centre_eV": -3.36, "lower_mark_eV": -6.2, "upper_mark_eV": -1.0}, "Rh 4d": {"electrons_per_atom": 8.3, "centre_eV": -2.89, "lower_mark_eV": -4.8, "upper_mark_eV": -1.4}, "Ir 5d": {"electrons_per_atom": 8.0, "centre_eV": -3.11, "lower_mark_eV": -4.9, "upper_mark_eV": -1.4}, "Ga 4s": {"electrons_per_atom": 1.2, "centre_eV": -7.42, "lower_mark_eV": -8.9, "upper_mark_eV": -1.9}, "Ga 4p": {"electrons_per_atom": 2.3, "centre_eV": -3.86, "lower_mark_eV": -5.9, "upper_mark_eV": -0.9}}, "states_at_the_fermi_level_per_eV_per_atom": 0.23, "mean_states_per_eV_per_atom_in_ranges_from_the_fermi_level": {"−1.5 to 0 eV": 0.49, "−0.3 to 0 eV": 0.26, "0 to 0.3 eV": 0.23, "0 to 1.5 eV": 0.5}, "shares_at_the_fermi_level_percent": {"Zr 4d": 26, "Rh 4d": 24, "Ga 4p": 20, "Ir 5d": 19, "Ga 4s": 2, "the rest": 9}, "states_at_the_fermi_level_per_eV_per_atom_of_its_element": {"Zr 4d": 0.24, "Rh 4d": 0.22, "Ir 5d": 0.17, "Ga 4s": 0.02, "Ga 4p": 0.18}}, "structure": {"cell": {"a": 4.218, "c": 7.045}, "sites": [["Zr", "2a", 0, 0, 0], ["Rh", "2c", 0, 0.5, 0.25], ["Ir", "2d", 0, 0.5, 0.75], ["Ga", "2b", 0, 0, 0.5]], "relaxed_in": "r²SCAN", "starting_structure": "a calculated one from the Alexandria database"}, "ground_state": {"method": "r²SCAN", "program": "our DFT code", "energy_above_hull_meV_per_atom": 0, "magnetic_order": "none"}, "notes_on_the_results": {"notes": ["Within 1.5 eV of the Fermi level the density of states, per eV and atom and averaged over about 0.1 eV, is highest (1.22) at +1.15 eV. It stays above half of that from +0.98 to +1.33 eV. Within 1.5 eV of the Fermi level it is lowest (0.23) at the Fermi level.", "The remaining notes are on the crystal's structure and ground state.", "The crystal's relaxation began in space group F-43m with 4 atoms in the primitive cell, and didn't keep that symmetry."]}, "run_times": {"this_property": ["Our DFT code, r²SCAN single point with density of states (8 atoms, 405 k-points, 2,560-point k-mesh for the density of states): 29 s on 16 vCPUs (Intel Xeon)."]}}